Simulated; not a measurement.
{"formula": "Tl3Pu3HfS8", "space_group": "R-3m", "property": "magnetic ground state among collinear orders", "method": {"name": "r²SCAN+rVV10", "program": "dft", "known_error": "On compounds of Ce, Yb and the actinides in our tests, it told rightly whether a magnet has a net moment or is an antiferromagnet in 29 of 41, and gave moments to 30 of 43 that have no magnetic order."}, "notes": ["The moments are spins alone, and a site's is that within a sphere whose radius is about 0.4 of its atom's shortest bond.", "A label such as S1 counts that element's sites, in the structure's order.", "The values with spin–orbit coupling rest on a further run, with no atom moved and the spins started along c. All the others leave it out. A small change in an actinide's spin doesn't show that the coupling matters little.", "A partly filled 5f shell has several states in r²SCAN, and a calculation can end in one that is up to 0.1 eV per atom above the lowest, with another gap and another ranking of the magnetic orders.", "The moments on plutonium are the spins alone, without the orbital moment, which opposes the spin and is usually as large or larger. The real moments on plutonium, and their order, may be quite different, or they may vanish. With five 5f electrons plutonium's real moment is about 1 μB at most, and with six it is zero, so a larger spin here doesn't mean a larger real moment.", "r²SCAN puts the filled 5f levels of plutonium too high and the empty ones too low, so the real gap may be much wider than r²SCAN's.", "With spin–orbit coupling a gap in r²SCAN+rVV10 is usually too narrow, so it needn't be nearer the real one than the gap without."], "caution": "Some of these results are doubtful; see the notes after them.", "values": {"magnetic_order": "antiferromagnetic", "kind_of_order_is_decided_in_this_method": false, "net_moment_μB_per_formula_unit": 0.0, "site_moments_μB": {"Pu": [4.71, -4.71], "S1": [0.06, -0.06], "S2": [0.04, -0.04]}, "with_spin_orbit": {"sizes_of_spin_moments_μB": {"Pu": 4.53}}, "without_it_on_the_same_k_points": {"sizes_of_spin_moments_μB": {"Pu": 4.71}}, "list_of_orders": [{"order": "the ground state's order (spins opposed in none of the Pu–Pu pairs at 4.01 Å and all at 7.78 Å)", "energy_meV_per_magnetic_atom": -0.9}, {"order": "parallel spins", "energy_meV_per_magnetic_atom": 0}, {"order": "spins opposed in 1/3 of the Pu–Pu pairs at 4.01 Å and 5/6 at 7.78 Å", "energy_meV_per_magnetic_atom": 9.2}, {"order": "spins opposed in 1/3 of the Pu–Pu pairs at 4.01 Å and 2/3 at 7.78 Å", "energy_meV_per_magnetic_atom": 9.5}]}, "structure": {"cell": {"a": 8.015, "c": 22.291}, "sites": [["Tl", "9d", 0.5, 0, 0.5], ["Pu", "9e", 0.5, 0, 0], ["Hf", "3a", 0, 0, 0], ["S", "6c", 0, 0, 0.2657], ["S", "18h", 0.1541, 0.8459, 0.0642]], "relaxed_in": "r²SCAN+rVV10", "starting_structure": "a calculated one from the Alexandria database"}, "ground_state": {"method": "r²SCAN+rVV10", "program": "dft", "energy_above_hull_meV_per_atom": 27}, "notes_on_the_results": {"notes": ["By their coarse meshes of k-points, the list's energies can be several meV off.", "The magnetic order is undecided, since the lowest states are too close to rank with confidence. One of them has a net moment of 15.0 μB per formula unit, and the values are for another. Spins are parallel out to 6.94 Å, and opposed in all of the Pu–Pu pairs at 7.78 Å and in none at 8.02 Å. The spins form alternating (001) layers, 7.4 Å apart.", "This is the lowest state found from six collinear starts. The list's distances and energies, per Pu, are from rougher runs with fewer k-points, on the structure relaxed from parallel spins. With the full k-points, and relaxed only where that promised a gain, this state lies 0.9 meV per Pu below parallel spins. Relaxing this order promised next to no gain, so its structure is the one to which the parallel start relaxed. The list leaves out further states, from +18.5 up.", "The ground state's band edges weren't searched for again with spin–orbit coupling, so its gap with that may be too wide."]}}